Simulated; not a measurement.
{"formula": "Na2Co(CO3)2", "space_group": "P-1", "property": "magnetic ground state among collinear orders", "method": {"name": "r²SCAN+U (U = 2.3 eV on Co)", "program": "dft", "known_error": "On oxides and halides with a U in our tests, it told rightly whether a magnet has a net moment or is an antiferromagnet in 158 of 184, missed measured ordered moments by 0.3 μB on average, and gave an order to 10 of 11 that really have none. Its competing phases and elements may have used any of our builds. Put on one zero, their energies agreed within 0.13 meV per atom in nine of ten, but about one magnetic run in fifty ended in another state."}, "notes": ["The moments are spins alone, and a site's is that within a sphere whose radius is about 0.4 of its atom's shortest bond.", "The crystal's structure is within 0.1 Å of space group R-3.", "In our tests on oxides, the gap in r²SCAN with a U missed measured ones by 0.5 eV on average, and was about as often too wide as too narrow.", "The nearest spins form triangles, whose three spins can't all be opposed. So a non-collinear order, which this search leaves out, may be lower.", "With a U, an order of the d orbitals can distort a crystal far more than it really does."], "caution": "Some of these results are doubtful; see the notes after them.", "values": {"magnetic_order": "antiferromagnetic", "kind_of_order_is_decided_in_this_method": true, "net_moment_μB_per_formula_unit": 0.0, "site_moments_μB": {"Co": [2.64, -2.64]}, "list_of_orders": [{"order": "the ground state's order (spins opposed in 2/3 of the Co–Co pairs at 4.93 Å, all at 6.12 Å and half at 6.16 Å)", "energy_meV_per_magnetic_atom": -4.8}, {"order": "spins opposed in 2/3 of the Co–Co pairs at 4.93 Å, none at 6.12 Å and half at 6.16 Å", "energy_meV_per_magnetic_atom": -4.8}, {"order": "spins opposed in 2/3 of the Co–Co pairs at 4.93 Å, none at 6.12 Å and all at 6.16 Å", "energy_meV_per_magnetic_atom": -3.6}, {"order": "spins opposed in 2/3 of the Co–Co pairs at 4.93 Å, all at 6.12 Å and none at 6.16 Å", "energy_meV_per_magnetic_atom": -3.5}, {"order": "parallel spins", "energy_meV_per_magnetic_atom": 0}]}, "structure": {"cell": {"a": 4.921, "b": 4.924, "c": 6.124, "alpha": 66.76, "beta": 66.67, "gamma": 60.18}, "sites": [["Na", "2i", 0.1938, 0.1939, 0.4183], ["Co", "1a", 0, 0, 0], ["C", "2i", 0.4099, 0.4112, 0.7706], ["O", "2i", 0.187, 0.3508, 0.7648], ["O", "2i", 0.3013, 0.8105, 0.2347], ["O", "2i", 0.3498, 0.6997, 0.7652]], "relaxed_in": "r²SCAN+U (U = 2.3 eV on Co)", "starting_structure": "a calculated one, made by putting other elements into a structure from the Materials Project or the Crystallography Open Database and relaxing it with the learned potential PET-OMat"}, "ground_state": {"method": "r²SCAN+U", "program": "dft", "energy_above_hull_meV_per_atom": 3}, "notes_on_the_results": {"notes": ["By their coarse meshes of k-points, the list's energies can be several meV off.", "The crystal's relaxation began in space group R-3 with 11 atoms in the primitive cell, and didn't keep that symmetry.", "Spins are opposed in 2/3 of the Co–Co pairs at 4.93 Å and in all at 6.12 Å. The spins form alternating (011) layers, 3.8 Å apart.", "This is the lowest state found from nine collinear starts. The list's distances and energies, per Co, are from rougher runs with fewer k-points, on the structure relaxed from parallel spins. With the full k-points, and relaxed only where that promised a gain, this state lies 4.8 meV per Co below parallel spins. Relaxing this order promised next to no gain, so its structure is the one to which the parallel start relaxed. The list leaves out further states, from −0.1 up.", "The electrons with a U may settle in several states, and this is the lowest that a search found in this cell. The orbitals with a U have less symmetry than the starting structure, and the atoms were free to follow. A run that starts from free atoms' orbitals, with high parallel spins, ends instead in a metal. That lies 84 meV per atom above the lowest state that a search of the orbitals finds, with both on a starting guess that a learned potential had relaxed and DFT hadn't."]}}